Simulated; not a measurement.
{"material": "amorphous SiO₂/largely crystalline HfO₂ with an oxide layer of 75% Zr and 25% Ti", "family": "dipole layers between amorphous silica and largely crystalline hafnia", "design": {"dopant": "Zr", "codopant": "Ti", "share": 25}, "added_cations_1e14_per_cm2": {"Ti": 1.81, "Zr": 5.44}, "method": "Learned potentials made this structure. NEP89 quenched the two films, and PET-MAD relaxed them, and then, with every mass set to 25 u, melted the middle of the stack at 5000 K, held it at 3200 K for 4.5 ps, cooled it to 1400 K in 9 ps and then to 100 K, and relaxed it. r²SCAN at 500 eV (PAW, Γ point, dipole correction) then relaxed it for up to 12 steps, towards 0.12 eV/Å. Atoms tagged 0 stayed where the potentials put them, and those tagged 2 moved as one body. The undoped stacks' and crystalline oxides' values were calculated beforehand in the DFT code, with the same PAW files. A threshold shift is the vacuum step of a blank, which is the same stack with a layer of HfO₂, less this stack's.", "check_against_measurements": "This method missed its check: for six elements, differences between mean shifts were 0.32 V off, where 0.25 was allowed and predicting no change gives 0.44. That supports a large change's direction, and not its size. The other quantities are unchecked. Measured with Ti alone, in other stacks: about +0.25 V for 1 nm of its oxide (Maeng et al., Applied Physics Letters 96, 082905, 2010). No measured shift was compared for Zr.", "limits": "There is no silicon channel, gate metal or fixed charge, and the layer was put at the interface by hand. The potentials have no explicit long-range electrostatics. PET-MAD's energies favour large dipoles more than r²SCAN's do, so it probably exaggerates differences between layers. The slab's free faces can set its gap. The melt's height is fixed by an assumed volume for each oxide, which the added thickness mostly repeats.", "note": "This is one small glass. Its step scatters from glass to glass by 0.6 to 1.2 V, depending on the layer, so only the mean of many is a prediction. A state's shares are as the DFT code divides it among the atoms, and another division would give other shares.", "zero_of_the_shifts": "The blank only adds HfO₂ to HfO₂, which should shift nothing, yet its vacuum step lies 0.26 ± 0.05 V from that of the stack with no layer, for an unknown cause. So the zero of these shifts is unsure by about that much, and those from the blank were mostly more negative than the measured ones. This layer's mean shift is negative from the blank and positive from the stack with no layer, so the calculation doesn't show which way it moves a threshold.", "threshold_shift_of_all_cells_V": {"mean": -0.047, "standard_error": 0.061, "cells": 127, "mean_from_the_stack_with_no_layer": 0.218}, "r2SCAN": {"vacuum_step_hafnia_less_silica_eV": -1.101, "slab_gap_eV": 2.823, "highest_filled_state_shares": {"O": 0.94, "Si": 0.0, "Hf": 0.05, "Zr": 0.01, "Ti": 0.0}, "lowest_empty_state_shares": {"O": 0.19, "Si": 0.0, "Hf": 0.03, "Zr": 0.02, "Ti": 0.76}, "threshold_shift_V": 0.554, "largest_force_left_eV_per_angstrom": 0.15, "dopants": {"Ti": {"effective_coordination_number": 4.5, "oxygen_bond_angstrom": 1.89, "share_of_its_oxygens_on_Si": 0.38, "share_of_its_oxygens_on_Hf": 0.5}, "Zr": {"effective_coordination_number": 5.16, "oxygen_bond_angstrom": 2.079, "share_of_its_oxygens_on_Si": 0.41, "share_of_its_oxygens_on_Hf": 0.56}}, "Si_O_Si_bridges": 42, "oxygens_on_one_Si": 13, "O_O_bonds": 0}, "structure_from_the_learned_potentials": {"cell_angstrom": [10.5, 10.5, 29.0], "elements": "O O Si Si O O O O O Si O O O Si Si Si O O Si O Si O O Si O Si O Si O O O O O O O Si Si O Si O Si Si Si O O O Si Si O Si O O O O Si O O Si O O O O O O Si O O O O O Si O Hf O O O O Hf Hf Hf O O O O O Hf O Hf O Hf O O O O Hf Hf O O Hf O O O Hf Hf Hf O O O O Hf O O Hf O O Hf Hf O O O O O O O O Hf O Hf O O O O Hf O O O Hf Hf O Hf O O Hf O Zr O O Zr O Zr O Ti O O Zr Ti O Zr O O O O O Zr O O O O", "tags": "010111000101001111101011001110110110000000100001010000011011101101010011221212221111212121112222121211121222112221121122122111121112122122211212111111111111111111111111", "positions_angstrom": [[4.548, 9.423, 6.184], [9.846, 3.476, 9.235], [1.286, 8.733, 8.793], [0.32, 2.251, 9.738], [1.687, 9.654, 14.975], [4.412, 2.92, 13.123], [8.358, 1.677, 8.354], [8.595, 7.397, 7.647], [8.01, 4.345, 7.459], [4.136, 5.4, 9.886], [7.079, 8.586, 5.694], [10.091, 1.004, 10.479], [4.397, 6.359, 8.571], [4.321, 5.8, 7.074], [5.817, 0.082, 13.707], [3.723, 1.6, 12.421], [9.194, 8.934, 9.899], [8.604, 3.998, 11.71], [9.155, 5.55, 11.505], [0.946, 1.65, 8.336], [9.355, 7.469, 9.125], [2.76, 8.645, 8.105], [5.94, 1.46, 9.592], [1.86, 0.772, 14.63], [8.089, 6.135, 5.468], [7.242, 4.876, 6.115], [5.88, 1.526, 14.511], [4.566, 2.357, 9.577], [7.188, 9.905, 13.291], [6.336, 0.711, 5.212], [3.662, 1.884, 10.834], [2.527, 5.176, 9.98], [6.229, 2.314, 7.251], [4.635, 6.014, 11.313], [2.446, 4.782, 12.55], [0.662, 1.818, 6.725], [0.393, 9.435, 6.118], [3.767, 2.085, 8.186], [6.037, 2.273, 5.654], [2.039, 2.406, 6.149], [8.977, 3.139, 7.923], [6.831, 1.205, 8.252], [10.245, 9.904, 10.72], [0.237, 0.528, 5.819], [6.647, 10.227, 7.631], [4.456, 2.57, 5.513], [3.451, 2.866, 6.768], [5.497, 3.324, 14.317], [1.895, 8.942, 5.676], [1.586, 4.597, 11.173], [9.952, 2.892, 6.64], [6.951, 3.549, 5.142], [3.434, 4.455, 7.051], [9.718, 8.455, 5.525], [8.378, 7.651, 6.06], [4.876, 3.951, 9.692], [1.248, 3.038, 10.812], [3.227, 8.516, 6.531], [2.109, 7.413, 16.392], [0.265, 5.464, 11.396], [2.286, 1.164, 13.079], [3.613, 6.975, 6.204], [7.009, 3.763, 13.808], [9.542, 3.78, 14.27], [6.135, 9.835, 6.134], [8.725, 6.328, 10.118], [0.512, 7.299, 8.969], [10.096, 9.627, 12.303], [0.296, 9.447, 7.731], [5.799, 5.492, 6.508], [8.437, 3.256, 13.15], [1.255, 9.515, 10.199], [1.483, 0.172, 22.328], [5.318, 8.926, 21.849], [9.066, 7.376, 20.172], [0.115, 0.176, 23.801], [1.231, 7.354, 20.234], [9.32, 1.922, 23.428], [1.482, 7.172, 22.327], [9.32, 8.92, 23.431], [3.902, 9.882, 17.152], [9.239, 3.971, 19.513], [4.906, 5.033, 14.423], [5.228, 9.566, 14.882], [5.363, 7.175, 23.807], [6.725, 8.585, 16.154], [8.175, 0.172, 23.857], [5.161, 5.464, 19.707], [2.595, 1.922, 22.044], [10.144, 5.823, 19.778], [3.97, 3.776, 19.783], [1.129, 1.715, 18.057], [0.116, 7.175, 23.802], [8.175, 3.672, 23.855], [4.067, 8.921, 23.432], [6.732, 7.172, 22.333], [6.248, 5.151, 17.955], [0.068, 5.428, 21.844], [2.52, 0.206, 18.492], [7.843, 1.922, 22.045], [9.262, 9.367, 17.863], [1.214, 0.205, 20.176], [7.682, 3.611, 18.291], [1.483, 3.672, 22.327], [5.309, 8.826, 19.745], [8.174, 7.171, 23.858], [5.363, 0.174, 23.806], [7.844, 5.423, 22.044], [3.755, 1.932, 18.077], [5.044, 1.984, 19.78], [7.846, 8.921, 22.045], [5.364, 3.674, 23.807], [4.067, 5.422, 23.433], [10.441, 7.034, 18.035], [1.358, 3.202, 20.158], [4.068, 1.921, 23.434], [7.766, 0.16, 18.418], [6.303, 7.106, 20.277], [0.068, 8.926, 21.845], [5.317, 5.427, 21.85], [3.658, 5.235, 17.526], [0.115, 3.673, 23.8], [2.922, 3.673, 23.855], [1.461, 5.266, 18.9], [8.643, 4.256, 16.63], [10.369, 1.867, 19.711], [6.502, 3.705, 20.149], [6.732, 0.171, 22.334], [3.974, 7.267, 19.331], [6.875, 0.167, 16.519], [6.498, 0.143, 20.12], [2.923, 0.172, 23.856], [2.197, 6.993, 18.354], [0.068, 1.927, 21.842], [2.596, 8.922, 22.041], [6.57, 8.818, 18.164], [9.319, 5.422, 23.429], [6.731, 3.672, 22.333], [5.316, 1.927, 21.849], [2.327, 3.542, 18.371], [9.165, 0.218, 19.972], [2.922, 7.172, 23.854], [10.274, 8.909, 19.683], [2.595, 5.422, 22.043], [3.395, 8.482, 15.364], [8.555, 1.679, 13.117], [4.706, 0.297, 12.574], [0.02, 8.332, 16.462], [3.476, 7.35, 13.703], [9.078, 10.379, 13.769], [5.305, 3.329, 15.988], [3.892, 5.78, 12.986], [7.328, 6.732, 15.735], [4.935, 7.297, 16.263], [8.775, 5.739, 14.833], [5.088, 5.42, 16.448], [0.288, 1.249, 14.932], [4.985, 1.159, 16.454], [8.85, 9.103, 15.337], [8.684, 6.26, 12.878], [10.294, 6.763, 15.303], [1.197, 3.829, 16.627], [3.997, 0.062, 19.85], [10.162, 2.864, 16.189], [1.395, 9.053, 18.175], [3.1, 1.324, 15.503], [8.984, 1.927, 17.903], [6.356, 1.947, 18.215]]}, "structure_after_r2SCAN": {"cell_angstrom": [10.5, 10.5, 29.0], "elements": "O O Si Si O O O O O Si O O O Si Si Si O O Si O Si O O Si O Si O Si O O O O O O O Si Si O Si O Si Si Si O O O Si Si O Si O O O O Si O O Si O O O O O O Si O O O O O Si O Hf O O O O Hf Hf Hf O O O O O Hf O Hf O Hf O O O O Hf Hf O O Hf O O O Hf Hf Hf O O O O Hf O O Hf O O Hf Hf O O O O O O O O Hf O Hf O O O O Hf O O O Hf Hf O Hf O O Hf O Zr O O Zr O Zr O Ti O O Zr Ti O Zr O O O O O Zr O O O O", "tags": "010111000101001111101011001110110110000000100001010000011011101101010011221212221111212121112222121211121222112221121122122111121112122122211212111111111111111111111111", "positions_angstrom": [[4.548, 9.423, 6.184], [9.869, 3.484, 9.214], [1.286, 8.733, 8.793], [0.329, 2.26, 9.736], [1.538, 9.383, 14.599], [4.436, 2.882, 13.026], [8.358, 1.677, 8.354], [8.595, 7.397, 7.647], [8.01, 4.345, 7.459], [4.161, 5.376, 9.863], [7.079, 8.586, 5.694], [10.087, 1.007, 10.456], [4.397, 6.359, 8.571], [4.321, 5.8, 7.074], [5.916, 0.024, 13.449], [3.752, 1.56, 12.337], [9.197, 8.93, 9.888], [8.683, 3.922, 11.56], [9.18, 5.493, 11.39], [0.946, 1.65, 8.336], [9.36, 7.469, 9.107], [2.76, 8.645, 8.105], [5.947, 1.458, 9.595], [1.859, 0.497, 14.493], [8.089, 6.135, 5.468], [7.242, 4.876, 6.115], [6.005, 1.468, 14.244], [4.58, 2.358, 9.556], [7.269, 9.876, 12.942], [6.336, 0.711, 5.212], [3.631, 1.879, 10.773], [2.564, 5.111, 9.952], [6.229, 2.314, 7.251], [4.667, 6.024, 11.268], [2.464, 4.869, 12.535], [0.662, 1.818, 6.725], [0.393, 9.435, 6.118], [3.767, 2.085, 8.186], [6.037, 2.273, 5.654], [2.039, 2.406, 6.149], [8.977, 3.139, 7.923], [6.831, 1.205, 8.252], [10.248, 9.911, 10.688], [0.237, 0.528, 5.819], [6.647, 10.227, 7.631], [4.456, 2.57, 5.513], [3.451, 2.866, 6.768], [5.599, 3.298, 14.123], [1.895, 8.942, 5.676], [1.614, 4.598, 11.162], [9.952, 2.892, 6.64], [6.951, 3.549, 5.142], [3.434, 4.455, 7.051], [9.718, 8.455, 5.525], [8.378, 7.651, 6.06], [4.925, 3.942, 9.673], [1.243, 3.034, 10.838], [3.227, 8.516, 6.531], [2.351, 7.346, 16.052], [0.294, 5.479, 11.307], [2.353, 1.146, 13.071], [3.613, 6.975, 6.204], [7.116, 3.72, 13.635], [9.686, 3.758, 14.062], [6.135, 9.835, 6.134], [8.72, 6.296, 10.041], [0.512, 7.299, 8.969], [10.136, 9.626, 12.272], [0.296, 9.447, 7.731], [5.799, 5.492, 6.508], [8.549, 3.195, 13.006], [1.263, 9.525, 10.189], [1.812, 0.187, 21.969], [5.646, 8.941, 21.49], [9.391, 7.409, 19.829], [0.443, 0.191, 23.442], [1.562, 7.309, 19.884], [9.649, 1.936, 23.069], [1.811, 7.187, 21.968], [9.649, 8.935, 23.072], [4.616, 9.805, 17.258], [9.542, 3.957, 19.25], [5.036, 5.028, 14.236], [5.455, 9.548, 14.699], [5.692, 7.19, 23.448], [6.907, 8.522, 15.929], [8.503, 0.186, 23.497], [5.411, 5.534, 19.351], [2.924, 1.937, 21.685], [10.447, 5.829, 19.465], [4.279, 3.767, 19.477], [1.431, 1.768, 17.742], [0.444, 7.19, 23.442], [8.503, 3.687, 23.496], [4.396, 8.936, 23.073], [7.06, 7.187, 21.974], [6.552, 5.125, 17.671], [0.396, 5.443, 21.485], [2.856, 0.24, 18.204], [8.172, 1.937, 21.686], [9.735, 9.507, 17.469], [1.533, 0.218, 19.814], [7.968, 3.601, 18.049], [1.811, 3.687, 21.968], [5.585, 8.903, 19.334], [8.503, 7.186, 23.499], [5.692, 0.189, 23.446], [8.172, 5.438, 21.685], [4.066, 1.925, 17.726], [5.344, 1.998, 19.46], [8.174, 8.936, 21.686], [5.692, 3.689, 23.448], [4.396, 5.436, 23.074], [10.753, 7.138, 17.773], [1.677, 3.26, 19.816], [4.396, 1.936, 23.075], [8.149, 0.15, 18.102], [6.579, 7.141, 19.899], [0.397, 8.941, 21.485], [5.646, 5.442, 21.491], [4.016, 5.336, 17.386], [0.443, 3.688, 23.44], [3.251, 3.688, 23.496], [1.63, 5.242, 18.392], [8.985, 4.308, 16.437], [10.683, 1.903, 19.388], [6.819, 3.677, 19.82], [7.061, 0.186, 21.974], [4.243, 7.324, 19.066], [7.281, 0.133, 16.143], [6.812, 0.155, 19.749], [3.251, 0.187, 23.497], [2.531, 6.95, 18.013], [0.396, 1.942, 21.483], [2.925, 8.937, 21.682], [7.074, 8.774, 17.884], [9.648, 5.437, 23.07], [7.06, 3.687, 21.974], [5.645, 1.942, 21.49], [2.683, 3.585, 18.042], [9.493, 0.217, 19.65], [3.25, 7.187, 23.495], [10.643, 8.903, 19.31], [2.924, 5.437, 21.684], [3.537, 8.644, 15.193], [8.673, 1.619, 13.05], [4.704, 0.232, 12.425], [0.284, 8.249, 16.115], [3.674, 7.525, 13.54], [9.068, 10.296, 13.714], [5.448, 3.239, 15.764], [3.933, 5.872, 12.926], [7.212, 6.463, 15.538], [5.055, 7.38, 16.082], [8.873, 5.668, 14.69], [5.466, 5.566, 16.138], [0.387, 1.123, 14.863], [5.409, 1.088, 16.249], [8.834, 8.747, 15.079], [8.684, 6.184, 12.754], [10.453, 6.596, 15.114], [1.658, 3.739, 16.17], [4.258, 0.176, 19.659], [10.502, 2.896, 15.959], [1.855, 9.052, 17.802], [3.177, 0.494, 15.487], [9.286, 1.954, 17.618], [6.673, 1.902, 17.859]]}, "run_times": ["melt and quench of 2 cells with the learned potential PET-MAD, 64 runs (168 atoms): 2,771 to 4,837 s each on 4 vCPUs (AMD EPYC, Intel Xeon).", "r²SCAN relaxation, 128 runs (168 atoms): 106 to 725 s each on 16 vCPUs (AMD EPYC, Intel Xeon).", "HSE06 single point, 4 runs (168 atoms): 511 to 561 s each on 16 vCPUs (AMD EPYC)."]}